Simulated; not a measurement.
{"series": "W in place of Cu at the interfaces of CuAl2 (θ phase)", "what_changes": "the other material or the faces that meet", "about": "These values are gathered from the members' own records, and the series may have further members that aren't given here. A pair of members is compared in the methods that have both. The methods disagree on it if two put it in opposite orders, each by more than any stated margin, and it's otherwise too close to tell if one is within that margin. Signs are counted likewise. A percentage is null where the mean size is within the margin. Agreement between methods doesn't show that they're right.", "quantities": [{"quantity": "segregation energy, in eV: the guest's lowest form at the interface less its lowest in the bulk, so negative where it's bound", "methods_and_checks": [{"for": ["coincidence interface of Al-terminated θ-CuAl2(001) with two sheets of graphene"], "about": "r²SCAN+rVV10 relaxations, from a learned potential's search, with the other methods as single points on those structures, scaled to their own lattices. They're at 0 K, with one guest in a small periodic cell. A guest is kept to its named sort of site, in the bulk too, though it may prefer another. In our tests on 6 cases at interfaces, twice the area moved the lowest segregation energy by 0.04 eV on average (8% of the mean size, and at most 0.11 eV), and the change in the work of separation by 0.07 eV on average (8% of the mean size, and at most 0.18 eV). Harder searches on other potentials found a form over 0.05 eV lower, in the bulk or at the interface, in none of 20 random cases, and on the faces in 4 of 20. None of those tests had a compound wire or SiO2. Too few measurements could be compared to pass or fail our segregation energies at interfaces. Against the only one, a loosely measured enthalpy at Al's interface with Al₂O₃, r²SCAN bound the guest too weakly, by 57% of the measured size."}, {"for": ["coincidence interface of Al-terminated θ-CuAl2(001) with TiN(001)", "coincidence interface of Al-terminated θ-CuAl2(001) with Ta-terminated WC-type TaN(0001)", "coincidence interface of Al-terminated θ-CuAl2(001) with N-terminated WC-type TaN(0001)", "coincidence interface of Al-terminated θ-CuAl2(001) with O-terminated α-quartz SiO2(0001)"], "about": "r²SCAN relaxations, from a learned potential's search, with the other methods as single points on those structures, scaled to their own lattices. They're at 0 K, with one guest in a small periodic cell. A guest is kept to its named sort of site, in the bulk too, though it may prefer another. In our tests on 6 cases at interfaces, twice the area moved the lowest segregation energy by 0.04 eV on average (8% of the mean size, and at most 0.11 eV), and the change in the work of separation by 0.07 eV on average (8% of the mean size, and at most 0.18 eV). Harder searches on other potentials found a form over 0.05 eV lower, in the bulk or at the interface, in none of 20 random cases, and on the faces in 4 of 20. None of those tests had a compound wire or SiO2. Too few measurements could be compared to pass or fail our segregation energies at interfaces. Against the only one, a loosely measured enthalpy at Al's interface with Al₂O₃, r²SCAN bound the guest too weakly, by 57% of the measured size."}], "members": [{"member": "coincidence interface of Al-terminated θ-CuAl2(001) with two sheets of graphene", "note": "In RPBE+D4, at the interface, the program questioned a state or an energy (dispersion_reference_change).", "r²SCAN+rVV10": -0.09, "rev-vdW-DF2": -0.05, "RPBE+D4": -0.27}, {"member": "coincidence interface of Al-terminated θ-CuAl2(001) with TiN(001)", "r²SCAN": -0.9, "PBEsol": -0.72, "RPBE": -0.75}, {"member": "coincidence interface of Al-terminated θ-CuAl2(001) with Ta-terminated WC-type TaN(0001)", "note": "Unlike atoms of the wire have changed places beside the clean interface, so some may lie on the other element's sites. Sites here are named by their atoms in the clean cell. So a guest or vacancy in such an atom's place is really on the other sublattice, and its binding includes that antisite's removal, while the other element in its place restores the crystal's order.", "r²SCAN": -1.38, "PBEsol": -1.21, "RPBE": -1.21}, {"member": "coincidence interface of Al-terminated θ-CuAl2(001) with N-terminated WC-type TaN(0001)", "note": "The clean interface already has Cu on or near sites of the crystal's Al (2.6 to 3.2 Å from the plane) and Al on a site of the crystal's Cu (3.6 Å from the plane). Sites here are named by their atoms in the clean cell. So a guest or vacancy in such an atom's place is really on the other sublattice, and its binding includes that antisite's removal, while the other element in its place restores the crystal's order.", "r²SCAN": -1.26, "PBEsol": -1.1, "RPBE": -0.91}, {"member": "coincidence interface of Al-terminated θ-CuAl2(001) with O-terminated α-quartz SiO2(0001)", "r²SCAN": -1.2, "PBEsol": -1.1, "RPBE": -0.98}], "agreement": {"margin": 0.05, "all methods": {"on_each_member's_sign": {"agree": 4, "disagree": 0, "too_close_to_tell": 1}, "on_each_pair's_order": {"agree": 5, "disagree": 1}}, "PBEsol against r²SCAN": {"on_each_member's_sign": {"agree": 4, "disagree": 0}, "on_each_pair's_order": {"agree": 5, "disagree": 0, "too_close_to_tell": 1}, "mean_difference": 0.152, "mean_absolute_difference_as_percent_of_the_mean_size": 12.9, "mean_absolute_difference_in_changes_between_members_as_percent_of_their_mean_size": 16.7}, "RPBE against r²SCAN": {"on_each_member's_sign": {"agree": 4, "disagree": 0}, "on_each_pair's_order": {"agree": 5, "disagree": 1}, "mean_difference": 0.222, "mean_absolute_difference_as_percent_of_the_mean_size": 18.8, "mean_absolute_difference_in_changes_between_members_as_percent_of_their_mean_size": 43.3}}}, {"quantity": "change in the ideal work of separation, in eV for each guest, when the interface is parted into two free faces, with the guest on the face of the wire", "methods_and_checks": [{"for": ["coincidence interface of Al-terminated θ-CuAl2(001) with two sheets of graphene"], "about": "r²SCAN+rVV10 relaxations, from a learned potential's search, with the other methods as single points on those structures, scaled to their own lattices. They're at 0 K, with one guest in a small periodic cell. A guest is kept to its named sort of site, in the bulk too, though it may prefer another. In our tests on 6 cases at interfaces, twice the area moved the lowest segregation energy by 0.04 eV on average (8% of the mean size, and at most 0.11 eV), and the change in the work of separation by 0.07 eV on average (8% of the mean size, and at most 0.18 eV). Harder searches on other potentials found a form over 0.05 eV lower, in the bulk or at the interface, in none of 20 random cases, and on the faces in 4 of 20. None of those tests had a compound wire or SiO2. This sort missed its lab check, of the sign of a guest's effect on adhesion. With the guest in the lowest form that counted on either face, r²SCAN (in some cases r²SCAN+rVV10) had the right sign in 12 of 13 cases where it lowers a measured adhesion, and in 6 of 11 where it raises one (3 of 11 before we found values on oxides' faces unsound, and stopped counting them). With the guest kept on the wire's face those were 9 of 13 and 9 of 11. Most of the measurements are loose, and a bare face can be far more reactive than a real one."}, {"for": ["coincidence interface of Al-terminated θ-CuAl2(001) with TiN(001)", "coincidence interface of Al-terminated θ-CuAl2(001) with Ta-terminated WC-type TaN(0001)", "coincidence interface of Al-terminated θ-CuAl2(001) with N-terminated WC-type TaN(0001)", "coincidence interface of Al-terminated θ-CuAl2(001) with O-terminated α-quartz SiO2(0001)"], "about": "r²SCAN relaxations, from a learned potential's search, with the other methods as single points on those structures, scaled to their own lattices. They're at 0 K, with one guest in a small periodic cell. A guest is kept to its named sort of site, in the bulk too, though it may prefer another. In our tests on 6 cases at interfaces, twice the area moved the lowest segregation energy by 0.04 eV on average (8% of the mean size, and at most 0.11 eV), and the change in the work of separation by 0.07 eV on average (8% of the mean size, and at most 0.18 eV). Harder searches on other potentials found a form over 0.05 eV lower, in the bulk or at the interface, in none of 20 random cases, and on the faces in 4 of 20. None of those tests had a compound wire or SiO2. This sort missed its lab check, of the sign of a guest's effect on adhesion. With the guest in the lowest form that counted on either face, r²SCAN (in some cases r²SCAN+rVV10) had the right sign in 12 of 13 cases where it lowers a measured adhesion, and in 6 of 11 where it raises one (3 of 11 before we found values on oxides' faces unsound, and stopped counting them). With the guest kept on the wire's face those were 9 of 13 and 9 of 11. Most of the measurements are loose, and a bare face can be far more reactive than a real one."}], "members": [{"member": "coincidence interface of Al-terminated θ-CuAl2(001) with two sheets of graphene", "note": "In RPBE+D4, at the interface, the program questioned a state or an energy (dispersion_reference_change). In RPBE+D4, on the faces, the program questioned a state or an energy (dispersion_reference_change).", "r²SCAN+rVV10": -0.05, "rev-vdW-DF2": -0.02, "RPBE+D4": 0.07}, {"member": "coincidence interface of Al-terminated θ-CuAl2(001) with TiN(001)", "note": "A form that counts on the faces moves three or more of the host's atoms by over 0.6 Å in this narrow cell, so its energy may depend on the coverage. ", "r²SCAN": 0.55, "PBEsol": 0.58, "RPBE": 0.6}, {"member": "coincidence interface of Al-terminated θ-CuAl2(001) with Ta-terminated WC-type TaN(0001)", "note": "A form that counts on the faces moves three or more of the host's atoms by over 0.6 Å in this narrow cell, so its energy may depend on the coverage. In r²SCAN, on the faces, the cell without the guest is magnetic, which may be an artefact. The clean CuAl2 parts more easily within itself, so this isn't where the joint would break, and its own atoms may also gain by staying on the other face. So its faces are metastable, and the value of a guest that disturbs them is unsure by up to about 1.5 eV. Unlike atoms of the wire have changed places beside the clean interface, so some may lie on the other element's sites. Sites here are named by their atoms in the clean cell. So a guest or vacancy in such an atom's place is really on the other sublattice, and its binding includes that antisite's removal, while the other element in its place restores the crystal's order.", "PBEsol": -0.43, "RPBE": -0.36}, {"member": "coincidence interface of Al-terminated θ-CuAl2(001) with N-terminated WC-type TaN(0001)", "note": "Relaxed again without the guest, the host of the form on the CuAl2 ends in another form, 0.20 eV below the clean parted cell in r²SCAN. The guest's energies there count from that host. If it takes that form only once the guest has gone, they're too high by as much. A form on the faces that relaxed about 0.2 eV lower isn't counted, since in it the host slid or rebuilt. A form that counts on the faces moves three or more of the host's atoms by over 0.6 Å in this narrow cell, so its energy may depend on the coverage. The clean CuAl2 parts more easily within itself, so this isn't where the joint would break, and its own atoms may also gain by staying on the other face. So its faces are metastable, and the value of a guest that disturbs them is unsure by up to about 1.4 eV. The clean interface already has Cu on or near sites of the crystal's Al (2.6 to 3.2 Å from the plane) and Al on a site of the crystal's Cu (3.6 Å from the plane). Sites here are named by their atoms in the clean cell. So a guest or vacancy in such an atom's place is really on the other sublattice, and its binding includes that antisite's removal, while the other element in its place restores the crystal's order.", "r²SCAN": -0.41, "PBEsol": -0.26, "RPBE": -0.24}, {"member": "coincidence interface of Al-terminated θ-CuAl2(001) with O-terminated α-quartz SiO2(0001)", "note": "In r²SCAN, PBEsol and RPBE, on the faces, the cell without the guest is magnetic, and the guest can change its moments. The clean CuAl2 parts more easily within itself, so this isn't where the joint would break, and its own atoms may also gain by staying on the other face. So its faces are metastable, and the value of a guest that disturbs them is unsure by up to about 2.6 eV. The bare oxygen-rich face is far more reactive than a real one, and the lowest way of pairing its oxygens wasn't searched for."}]}]}